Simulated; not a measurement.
{"material": "amorphous SiO₂/largely crystalline HfO₂ with an oxide layer of 50% Ge and 50% V, at 3.6×10¹⁴ cations/cm²", "family": "thinner and thicker dipole layers between amorphous silica and largely crystalline hafnia", "design": {"dopant": "V", "codopant": "Ge", "share": 50, "cations": 4}, "added_cations_1e14_per_cm2": {"Ge": 1.81, "V": 1.81}, "method": "Learned potentials made this structure. NEP89 quenched the two films, and PET-MAD relaxed them, and then, with every mass set to 25 u, melted the middle of the stack at 5000 K, held it at 3200 K for 4.5 ps, cooled it to 1400 K in 9 ps and then to 100 K, and relaxed it. r²SCAN at 500 eV (PAW, Γ point, dipole correction) then relaxed it for up to 12 steps, towards 0.12 eV/Å. Atoms tagged 0 stayed where the potentials put them, and those tagged 2 moved as one body. The undoped stacks' and crystalline oxides' values were calculated beforehand in the DFT code, with the same PAW files. A threshold shift is the vacuum step of a blank, which is the same stack with a layer of HfO₂, less this stack's. The blank's layer has as many cations as this one. What HSE06 adds to the blank is taken from a blank with eight. No cell was tested for whether bonds still join the silica to the hafnia.", "check_against_measurements": "At this dose the method failed its check. With La, Al and Y, mean shifts from the blank were 0.165 V off, where predicting no shift gives 0.166, though the three came out in the measured order. From the stack with no layer, which wasn't the check's zero, they were 0.05 V off. The measured values were interpolated or scaled from other doses, and the other elements and quantities are unchecked at this one. No measured shift was compared for Ge. No measured shift was compared for V.", "limits": "There is no silicon channel, gate metal or fixed charge, and the layer was put at the interface by hand. The potentials have no explicit long-range electrostatics. PET-MAD's energies favour large dipoles more than r²SCAN's do, so it probably exaggerates differences between layers. The slab's free faces can set its gap. The melt's height is fixed by an assumed volume for each oxide, which the added thickness mostly repeats.", "note": "This is one small glass. Its step scatters from glass to glass by 0.6 to 1.2 V, depending on the layer, so only the mean of many is a prediction. A state's shares are as the DFT code divides it among the atoms, and another division would give other shares.", "zero_of_the_shifts": "The blank only adds HfO₂ to HfO₂, which should shift nothing, yet its vacuum step lies 0.21 ± 0.05 V from that of the stack with no layer, for an unknown cause. So the zero of these shifts is unsure by about that much, and those from the blank were mostly more negative than the measured ones. This layer's mean shift is negative from the blank and positive from the stack with no layer, so the calculation doesn't show which way it moves a threshold.", "threshold_shift_of_all_cells_V": {"mean": -0.14, "standard_error": 0.072, "cells": 121, "mean_from_the_stack_with_no_layer": 0.063}, "r2SCAN": {"vacuum_step_hafnia_less_silica_eV": -1.059, "slab_gap_eV": 2.274, "highest_filled_state_shares": {"Si": 0.0, "O": 0.94, "Hf": 0.06, "Ge": 0.0, "V": 0.0}, "lowest_empty_state_shares": {"Si": 0.0, "O": 0.27, "Hf": 0.05, "Ge": 0.0, "V": 0.68}, "threshold_shift_V": -1.11, "largest_force_left_eV_per_angstrom": 0.08, "dopants": {"Ge": {"effective_coordination_number": 3.97, "oxygen_bond_angstrom": 1.755, "share_of_its_oxygens_on_Si": 0.12, "share_of_its_oxygens_on_Hf": 0.88}, "V": {"effective_coordination_number": 3.77, "oxygen_bond_angstrom": 1.694, "share_of_its_oxygens_on_Si": 0.12, "share_of_its_oxygens_on_Hf": 0.75}}, "Si_O_Si_bridges": 44, "oxygens_on_one_Si": 8, "O_O_bonds": 0}, "structure_from_the_learned_potentials": {"cell_angstrom": [10.5, 10.5, 29.0], "elements": "Si Si O O Si O Si O Si Si O O O O O O Si O O Si O O Si O O O O O Si O O O O Si O O Si Si O O Si O Si Si O O Si Si O O O O O O Si O O O O O O O Si O O Si O Si Si O O Si O O O O O O Hf O Hf O O O Hf O O O O O O O Hf O O Hf O O O Hf O Hf Hf Hf Hf O Hf O Hf Hf O Hf O O O O O Hf O O Hf Hf O O Hf Hf O O O O O O O O O Hf Hf O O O Hf O Hf Hf O O Ge O O O O O O O Ge V V", "tags": "0101000011100001110111100100111111100110000111000101011000111001111011102221111221112111112212221111212212212112212121122121211112111222112111121111111111111", "positions_angstrom": [[4.026, 0.804, 6.446], [7.886, 3.317, 12.387], [7.85, 9.579, 5.6], [7.637, 6.83, 10.204], [6.425, 9.243, 6.358], [7.815, 1.216, 8.814], [9.622, 6.257, 6.275], [5.628, 2.714, 9.093], [4.604, 7.254, 11.225], [1.759, 3.294, 10.483], [0.749, 5.927, 12.191], [0.784, 2.546, 5.755], [5.471, 4.987, 5.806], [0.204, 5.222, 5.575], [9.85, 6.064, 7.894], [5.034, 7.096, 9.667], [6.698, 1.808, 9.923], [2.024, 9.87, 9.793], [6.724, 6.075, 7.867], [6.368, 6.222, 9.42], [0.413, 4.145, 9.969], [3.294, 3.881, 10.318], [0.245, 4.425, 12.623], [9.876, 7.841, 5.928], [8.093, 5.905, 5.766], [5.192, 1.714, 13.116], [2.8, 4.302, 5.694], [1.184, 4.244, 7.768], [6.577, 8.364, 13.119], [5.777, 0.716, 10.738], [1.306, 6.461, 9.606], [1.911, 1.894, 9.702], [6.588, 4.054, 12.928], [4.646, 3.957, 9.407], [5.801, 4.872, 10.105], [3.598, 0.368, 7.979], [8.024, 10.09, 8.723], [0.888, 7.094, 11.076], [3.509, 6.285, 11.949], [4.524, 2.376, 6.29], [1.084, 0.961, 6.058], [5.212, 10.276, 5.974], [9.383, 9.387, 6.17], [8.43, 8.052, 10.907], [9.198, 4.259, 12.197], [5.774, 9.732, 12.943], [1.238, 4.073, 6.156], [2.177, 0.593, 8.768], [4.113, 4.438, 7.947], [2.741, 8.158, 17.475], [6.049, 7.687, 5.959], [4.102, 8.748, 11.062], [2.629, 0.649, 5.578], [8.121, 9.462, 10.189], [9.139, 1.324, 14.549], [6.734, 9.429, 7.96], [9.28, 9.691, 7.775], [1.032, 0.646, 7.646], [8.337, 2.118, 13.423], [1.304, 3.297, 12.051], [1.699, 8.342, 11.765], [10.432, 10.447, 5.477], [4.257, 4.004, 6.39], [8.112, 8.312, 12.496], [7.611, 2.633, 10.946], [2.706, 9.496, 11.205], [9.962, 7.737, 10.755], [0.467, 5.274, 8.788], [5.001, 0.459, 12.172], [9.699, 4.772, 17.077], [2.524, 0.054, 15.215], [6.55, 6.152, 6.273], [5.494, 9.832, 22.711], [7.96, 8.412, 21.369], [2.945, 9.955, 22.824], [8.083, 6.612, 19.669], [4.786, 6.505, 14.674], [0.179, 1.355, 20.753], [5.373, 4.749, 18.588], [10.468, 9.983, 22.867], [9.796, 1.409, 22.515], [0.318, 6.823, 18.615], [0.296, 8.247, 20.908], [2.011, 5.045, 16.94], [9.563, 4.746, 22.382], [0.253, 7.843, 15.903], [0.304, 4.422, 14.242], [6.907, 7.989, 14.666], [1.357, 3.082, 19.15], [0.159, 4.97, 20.673], [3.056, 6.613, 22.752], [7.984, 4.561, 21.198], [5.045, 1.511, 17.655], [0.56, 3.072, 22.661], [8.429, 6.438, 22.842], [6.716, 10.017, 21.141], [6.798, 0.56, 16.944], [4.055, 6.329, 18.672], [5.454, 5.006, 20.662], [3.598, 6.502, 16.494], [5.524, 1.356, 20.906], [4.622, 8.429, 18.603], [4.199, 8.295, 22.263], [1.889, 3.068, 21.135], [6.616, 6.1, 15.808], [2.712, 8.322, 20.849], [1.601, 10.018, 21.218], [2.256, 6.417, 14.816], [4.251, 1.109, 22.515], [0.055, 1.457, 18.617], [9.238, 3.023, 18.756], [9.621, 8.088, 22.419], [0.369, 6.498, 22.723], [5.443, 7.611, 16.965], [2.79, 4.86, 20.908], [3.883, 3.197, 18.402], [5.777, 1.799, 23.523], [8.911, 8.404, 15.17], [6.582, 9.513, 19.061], [8.647, 3.018, 23.223], [6.925, 6.387, 21.325], [9.425, 5.396, 19.045], [8.035, 0.928, 21.794], [4.868, 4.961, 16.607], [4.319, 4.996, 22.417], [0.224, 5.733, 15.671], [6.429, 2.911, 18.27], [1.144, 10.125, 19.143], [8.442, 8.674, 17.069], [3.475, 3.073, 22.586], [0.288, 1.286, 14.271], [8.723, 6.35, 15.237], [3.65, 4.123, 13.826], [5.548, 6.825, 22.699], [2.729, 1.204, 20.994], [1.683, 6.522, 21.154], [8.038, 3.403, 17.071], [7.183, 5.336, 17.711], [6.007, 4.351, 23.203], [6.954, 4.077, 15.458], [0.868, 8.566, 17.805], [0.296, 10.427, 16.803], [5.321, 3.218, 14.32], [6.836, 2.866, 22.284], [3.335, 0.279, 12.007], [8.747, 10.264, 14.558], [2.303, 3.547, 17.743], [5.848, 7.214, 12.255], [4.195, 10.339, 18.276], [4.681, 2.072, 15.888], [8.865, 0.317, 18.804], [1.511, 2.202, 16.886], [8.996, 2.002, 16.021], [5.324, 8.219, 20.568], [3.477, 5.824, 13.652], [1.252, 0.861, 15.664], [7.706, 10.017, 17.886]]}, "structure_after_r2SCAN": {"cell_angstrom": [10.5, 10.5, 29.0], "elements": "Si Si O O Si O Si O Si Si O O O O O O Si O O Si O O Si O O O O O Si O O O O Si O O Si Si O O Si O Si Si O O Si Si O O O O O O Si O O O O O O O Si O O Si O Si Si O O Si O O O O O O Hf O Hf O O O Hf O O O O O O O Hf O O Hf O O O Hf O Hf Hf Hf Hf O Hf O Hf Hf O Hf O O O O O Hf O O Hf Hf O O Hf Hf O O O O O O O O O Hf Hf O O O Hf O Hf Hf O O Ge O O O O O O O Ge V V", "tags": "0101000011100001110111100100111111100110000111000101011000111001111011102221111221112111112212221111212212212112212121122121211112111222112111121111111111111", "positions_angstrom": [[4.026, 0.804, 6.446], [7.94, 3.382, 12.322], [7.85, 9.579, 5.6], [7.666, 6.825, 10.21], [6.425, 9.243, 6.358], [7.815, 1.216, 8.814], [9.622, 6.257, 6.275], [5.628, 2.714, 9.093], [4.632, 7.324, 11.186], [1.779, 3.302, 10.481], [0.835, 5.939, 12.198], [0.784, 2.546, 5.755], [5.471, 4.987, 5.806], [0.204, 5.222, 5.575], [9.85, 6.064, 7.894], [5.088, 7.136, 9.646], [6.718, 1.829, 9.912], [1.993, 9.884, 9.8], [6.724, 6.075, 7.867], [6.396, 6.226, 9.417], [0.428, 4.152, 9.971], [3.308, 3.901, 10.324], [0.286, 4.449, 12.615], [9.876, 7.841, 5.928], [8.093, 5.905, 5.766], [5.197, 1.8, 13.051], [2.8, 4.302, 5.694], [1.184, 4.244, 7.768], [6.586, 8.44, 13.114], [5.813, 0.731, 10.731], [1.31, 6.472, 9.598], [1.943, 1.908, 9.69], [6.643, 4.122, 12.864], [4.652, 3.964, 9.403], [5.805, 4.885, 10.096], [3.598, 0.368, 7.979], [8.024, 10.09, 8.723], [0.928, 7.104, 11.076], [3.532, 6.364, 11.906], [4.524, 2.376, 6.29], [1.084, 0.961, 6.058], [5.212, 10.276, 5.974], [9.383, 9.387, 6.17], [8.448, 8.054, 10.913], [9.246, 4.331, 12.144], [5.768, 9.8, 12.952], [1.238, 4.073, 6.156], [2.177, 0.593, 8.768], [4.113, 4.438, 7.947], [2.738, 8.24, 17.469], [6.049, 7.687, 5.959], [4.114, 8.805, 10.979], [2.629, 0.649, 5.578], [8.15, 9.455, 10.18], [9.187, 1.392, 14.484], [6.734, 9.429, 7.96], [9.28, 9.691, 7.775], [1.032, 0.646, 7.646], [8.401, 2.179, 13.341], [1.326, 3.303, 12.049], [1.728, 8.364, 11.77], [10.432, 10.447, 5.477], [4.257, 4.004, 6.39], [8.113, 8.362, 12.488], [7.651, 2.687, 10.889], [2.715, 9.527, 11.195], [9.98, 7.722, 10.822], [0.467, 5.274, 8.788], [5.01, 0.512, 12.152], [9.714, 4.863, 17.033], [2.558, 0.119, 15.245], [6.55, 6.152, 6.273], [5.439, 9.967, 22.692], [7.904, 8.548, 21.35], [2.889, 10.091, 22.806], [8.01, 6.755, 19.642], [4.801, 6.585, 14.643], [0.127, 1.488, 20.73], [5.393, 4.827, 18.56], [10.412, 10.118, 22.849], [9.74, 1.544, 22.496], [0.268, 6.958, 18.594], [0.24, 8.376, 20.893], [2.026, 5.158, 16.933], [9.507, 4.882, 22.363], [0.272, 7.928, 15.884], [0.309, 4.458, 14.235], [6.922, 8.08, 14.658], [1.341, 3.204, 19.13], [0.086, 5.116, 20.642], [3.0, 6.748, 22.733], [7.928, 4.696, 21.179], [5.041, 1.608, 17.569], [0.504, 3.207, 22.642], [8.373, 6.574, 22.824], [6.66, 10.152, 21.123], [6.791, 0.63, 16.892], [4.085, 6.429, 18.634], [5.412, 5.102, 20.639], [3.608, 6.603, 16.471], [5.468, 1.492, 20.887], [4.622, 8.531, 18.564], [4.143, 8.43, 22.244], [1.833, 3.203, 21.117], [6.635, 6.212, 15.794], [2.656, 8.457, 20.83], [1.545, 10.154, 21.199], [2.269, 6.497, 14.77], [4.195, 1.244, 22.497], [0.036, 1.567, 18.596], [9.221, 3.114, 18.703], [9.566, 8.223, 22.401], [0.313, 6.634, 22.705], [5.458, 7.714, 16.935], [2.734, 4.995, 20.889], [3.888, 3.3, 18.354], [5.721, 1.934, 23.504], [8.946, 8.491, 15.129], [6.579, 9.613, 19.04], [8.591, 3.154, 23.205], [6.869, 6.522, 21.306], [9.351, 5.542, 18.995], [7.979, 1.064, 21.775], [4.906, 5.085, 16.599], [4.263, 5.131, 22.398], [0.235, 5.812, 15.628], [6.43, 2.999, 18.181], [1.125, 10.239, 19.117], [8.427, 8.757, 17.016], [3.42, 3.208, 22.567], [0.336, 1.359, 14.243], [8.759, 6.439, 15.172], [3.68, 4.221, 13.753], [5.492, 6.96, 22.68], [2.673, 1.339, 20.975], [1.627, 6.658, 21.135], [8.058, 3.491, 17.0], [7.245, 5.411, 17.69], [5.952, 4.487, 23.184], [6.957, 4.198, 15.403], [0.87, 8.677, 17.778], [0.293, 10.526, 16.765], [5.35, 3.316, 14.24], [6.781, 3.001, 22.265], [3.348, 0.305, 11.999], [8.793, 10.333, 14.478], [2.292, 3.649, 17.725], [5.852, 7.299, 12.241], [4.195, 10.439, 18.214], [4.693, 2.192, 15.812], [8.852, 0.414, 18.746], [1.519, 2.3, 16.868], [8.983, 2.082, 15.941], [5.272, 8.36, 20.55], [3.494, 5.921, 13.613], [1.284, 0.947, 15.655], [7.693, 10.095, 17.847]]}, "run_times": ["melt and quench of 2 cells with the learned potential PET-MAD, 64 runs (157 atoms): 1,964 to 4,456 s each on 4 vCPUs (AMD EPYC, Intel Xeon).", "r²SCAN relaxation, 128 runs (157 atoms): 90 to 927 s each on 16 vCPUs (AMD EPYC, Intel Xeon).", "HSE06 single point, 4 runs (157 atoms): 409 to 701 s each on 16 vCPUs (AMD EPYC)."]}